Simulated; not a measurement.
{"formula": "Cu2HgSiSe2S2", "space_group": "Fmm2", "property": "point defect", "of": {"defect": "Li on Hg's site"}, "method": {"name": "r²SCAN supercell at one k-point, searched from several starting structures in PBEsol, corrected for its size, and set against HSE06's band edges", "program": "VASP 6.6.1, with our DFT code for the band edges and the permittivity, and pydefect 0.10.1 for the correction", "known_error": "Twenty-four acceptors' levels were 0.26 eV from measured ones on average, and mostly too deep; formation energies were 0.5 eV off for Schottky and Frenkel pairs, nearly all in halides, and a like calculation of neutral oxygen vacancies was 0.8 eV off."}, "notes": ["Charges from +1 to −1 were calculated, in a supercell of 48 atoms whose images lie 10.3 Å apart. There, at one mean-value k-point, away from Γ, VASP relaxed eight defect structures with PBEsol, and then, with r²SCAN, the best at each charge that the defect held. A relaxation stops, often at its first step in the second functional, once it is predicted to gain under 4 meV more in the first or 8 meV in the second, and that gain is counted. One that runs out of steps may have up to 50 meV left. The size correction (after Kumagai and Oba) uses a static permittivity of 10.9 to 17.2 by axis, from our DFT code's perturbation theory with r²SCAN. That functional gives this crystal a direct gap of only 0.53 eV, so the permittivity is a rough one, from a coarse k-mesh that avoids the points of high symmetry.", "Only the nearest neighbours are listed, so longer bonds may be left out.", "The remaining notes are on the crystal's structure and ground state.", "r²SCAN puts Cu's and Ag's filled d levels too high, so such a compound's gap is typically 0.6 to 1.1 eV too narrow, and can close."], "structure": {"cell": {"a": 7.92, "b": 7.962, "c": 10.574}, "sites": [["Cu", "8b", 0.25, 0.25, 0], ["Hg", "4a", 0, 0, 0.2376], ["Si", "4a", 0, 0, 0.7272], ["Se", "8c", 0, 0.2195, 0.8681], ["S", "8d", 0.2167, 0, 0.6043]], "relaxed_in": "r²SCAN", "starting_structure": "a calculated one from the Open Quantum Materials Database"}, "values": {"host_band_gap_eV": 1.32, "stable_charges": [0, -1], "transition_levels": [{"charges": "0/-1", "above_valence_band_eV": 0.04, "below_conduction_band_eV": 1.28, "kind": "shallow acceptor"}], "formation_energy_with_fermi_level_at_valence_band_top_eV": {"0": 0.68, "-1": 0.72}, "formation_energy_with_fermi_level_in_mid_gap_eV": 0.06, "growth_for_these_energies": {"favours_the_defect": "most", "chemical_potentials_from_elements_at_0_K_eV": {"Li": -2.04, "Hg": 0.0}, "in_equilibrium_with": ["the phases into which the crystal would decompose, in its place", "elemental Hg", "solid Hg₂SiSe₄ (structure by analogy)", "solid Li₂HgSiSe₄ from Alexandria"]}}, "ground_state": {"method": "r²SCAN", "program": "our DFT code", "energy_above_hull_meV_per_atom": 23, "magnetic_order": "none"}, "notes_on_the_results": {"notes": ["Aligned by the mean electrostatic potential, HSE06's valence-band top lies 0.66 eV below r²SCAN's, and its conduction-band bottom 0.12 eV above r²SCAN's, whose gap is 0.54 eV with the supercell's settings. These values leave out spin–orbit coupling, which hardly changes the ground state's gap. Unless it is said below, a deep level stays put while those edges move, so its depth changes by that edge's shift.", "The level (0/−1) is shallow: no deeper state of its hole was found by a search that began in PBEsol, and a hydrogen-like model with a calculated band mass of 0.54 free-electron masses binds it by roughly 0.038 eV.", "At a charge of −1, it has 2 S at 2.51 Å and 2 Se at 2.57 Å, where Hg had 2 Se at 2.63 Å and 2 S at 2.65 Å.", "These energies put the crystal 23 meV per atom above its competing phases of other formulas, which is within the functional's error, so it is taken as level with them, which narrows the chemical potentials' range or fixes them.", "With the Fermi level less than 0.60 eV below the conduction-band bottom its energy is below zero, so it would form until it had pushed the Fermi level back."]}, "run_times": {"this_property": ["Our DFT code, r²SCAN single point (8 atoms, 4×4×4 k-mesh): 5 s on 4 vCPUs (AMD EPYC).", "Our DFT code, HSE06 single point with band energies (8 atoms, 5×5×5 k-mesh, bands at 2 k-points): 83 s on 16 vCPUs (AMD EPYC).", "Our DFT code, r²SCAN single point with band energies (8 atoms, 5×5×5 k-mesh, bands at 4 k-points): 11 s on 4 vCPUs (AMD EPYC).", "Our DFT code, r²SCAN DFPT permittivity and Born charges with their ground state (8 atoms, 4×4×4 k-mesh): 7.1 min on 4 vCPUs (AMD EPYC).", "Our DFT code, r²SCAN DFPT Γ-point phonons with their ground state (8 atoms, 4×4×4 k-mesh): 27 s on 16 vCPUs (AMD EPYC).", "pydefect, finite-size charge corrections, 7 runs: 2 to 3 s each on 4 vCPUs (AMD EPYC), summing to 17 s.", "Its runs, timed or not, include those on the perfect crystal, and any on an element, but not those behind its hull of competing phases."]}}